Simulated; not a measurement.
{"formula": "CsCr5S8", "space_group": "C2/m", "property": "effective masses", "method": {"name": "r²SCAN without spin–orbit coupling or phonons, as the bare bands' conductivity masses, averaged over each edge's carriers at 300 K", "program": "The DFT code and BoltzTraP2 26.3.1", "known_error": "We have no test on magnets, whose masses depend strongly on the functional."}, "notes": ["A carrier's mass is the harmonic mean over directions.", "The distance to the next band is the least at one k-point, among the states within 0.1 eV of the edge.", "The moments are held in their order, which a real crystal may have lost at 300 K. Another order, even of nearly the same energy, can halve or double a heavy mass.", "Values are capped at 50 mₑ. A heavier mass is only rough, and the interpolation's noise can make it far too light.", "The remaining notes are on the crystal's structure and ground state.", "r²SCAN can choose the wrong magnetic order, or give one to a crystal that really has none."], "caution": "The crystal's structure or ground state is in some doubt; see the notes after the results.", "structure": {"cell": {"a": 18.07, "b": 3.516, "c": 8.819, "beta": 105.23}, "sites": [["Cs", "2a", 0, 0, 0], ["Cr", "2d", 0, 0.5, 0.5], ["Cr", "4i", 0.1617, 0, 0.4847], ["Cr", "4i", 0.2055, 0, 0.833], ["S", "4i", 0.0762, 0, 0.6494], ["S", "4i", 0.2597, 0, 0.3403], ["S", "4i", 0.3269, 0, 0.0164], ["S", "4i", 0.4106, 0, 0.6599]], "relaxed_in": "r²SCAN", "starting_structure": "a measured one from the Crystallography Open Database"}, "values": {"electron_mass_mₑ": 1.3, "electron_masses_by_direction_mₑ": {"at 24° from [101]": 0.47, "along b": 5.9, "at 15° from [10−1]": 42}, "electron_density_of_states_mass_mₑ": 3.2, "effective_density_of_conduction_states_at_300_K_per_cm3": 1.4e+20, "distance_to_the_next_conduction_band_of_its_spin_eV": 0.09, "hole_mass_mₑ": 1.9, "hole_masses_by_direction_mₑ": {"at 14° from [10−1]": 0.72, "along b": 4.3, "at 25° from [101]": "over 50"}, "hole_density_of_states_mass_mₑ": 4.2, "effective_density_of_valence_states_at_300_K_per_cm3": 2.2e+20, "distance_to_the_next_valence_band_of_its_spin_eV": 0.08}, "ground_state": {"method": "r²SCAN", "program": "dft", "energy_above_hull_meV_per_atom": 0, "magnetic_order": "antiferromagnetic"}, "notes_on_the_results": {"notes": ["Holes: 0.72 mₑ at 14° from [10−1], 4.32 along b and 240 at 25° from [101], with a harmonic mean of 1.85. Their density-of-states mass, with all bands and valleys, is 4.21 mₑ. At the edge's own wavevector, the next band of its spin lies 0.21 eV lower. Among the states within 0.1 eV of the edge, that vertical distance falls to about 0.08 eV.", "The magnetic cell is twice as large as the crystal's primitive cell. That folds the bands, so the next band can be the same one, brought from another wavevector.", "The remaining notes are on the crystal's structure and ground state.", "Learned potentials relaxed some other structures of this formula and put them higher, and DFT didn't calculate them, so one may still be lower.", "Without a U, the gap in r²SCAN of a compound with moments on an open d shell can be several times too narrow."]}, "run_times": {"this_property": ["r²SCAN single point with band energies, 6 runs (28 atoms, 96 k-points, spin-polarised): from 21 s (bands at 1 k-point) to 1.9 min (bands at 320 k-points) on 16 vCPUs (AMD EPYC), summing to 7.3 min.", "BoltzTraP2, band interpolation and Boltzmann transport (28 atoms, 28 bands, 418 irreducible k-points): 5 s on 4 vCPUs (AMD EPYC).", "Together these used 1.9 vCPU-hours."]}}